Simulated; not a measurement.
{"formula": "Ag2AuZn2", "space_group": "C2/m", "property": "optical response and colour of a metal", "method": {"name": "r²SCAN", "program": "dft", "known_error": "In our tests on 21 metals, its reflectance near 633 nm missed the measured one by 4 percentage points in the median, but by 19 to 28 in copper, TiN and AuAl₂, and in an earlier test by 38 in VN."}, "notes": ["The spectrum is that of independent particles, without local fields or spin–orbit coupling. The free electrons' damping isn't calculated, but taken as 0.1 eV. The transitions between bands are smeared by 0.1 eV, and their lifetimes, which would smooth peaks and dips, are left out.", "A reflectance is a flat surface's at normal incidence, and the colour is that of its mirror reflection in daylight. They and ε are means over polarisations. The film is free-standing and has that mean ε, and the sunlight is AM1.5G. The sphere is far smaller than the wavelength, and a value for a range is a mean over photon energy.", "r²SCAN puts the filled d bands of Ag and Au too high, so any transitions from them begin too low, in a true metal by some tenths of an eV.", "The lowest plasmon is taken as the first energy at which ε₁ rises through zero with an ε₂ under 2, or under 5 if that zero is sharp."], "values": {"unscreened_plasma_energy_of_free_electrons_eV": 7.74, "least_unscreened_plasma_energy_over_polarisations_eV": 6.85, "polarisation_of_plasmon_and_onset": "in the direction in which the crystal conducts best", "lowest_plasmon_eV": null, "interband_onset_eV": null, "reflectance_percent": {"450 nm": 57, "550 nm": 77, "633 nm": 83, "650 nm": 85}, "permittivity_at_633_nm": {"ε1": -17, "ε2": 7.8}, "interband_ε2": {"0.5 eV": 91, "0.75 eV": 45, "1 eV": 25, "1.25 eV": 18, "1.5 eV": 13, "2 eV": 7.0, "3 eV": 8.4, "5 eV": 3.7}, "plasmonic_quality_−ε1/ε2_at_633_nm": 2.2, "colour_CIELAB": {"L*": 90, "a*": 0, "b*": 15, "C*": 15}, "sunlight_absorbed_by_an_opaque_piece_percent": 19, "daylight_through_a_10_nm_film_percent": 38, "width_of_hyperbolic_range_eV": 0.0, "absorption_of_a_small_sphere_in_water_um2_per_um3": {"400 to 700 nm": 22, "700 to 1350 nm": 1.6}, "mean_interband_ε2_from_800_to_2500_nm": 34}, "structure": {"cell": {"a": 9.64, "b": 4.499, "c": 7.762, "beta": 108.14}, "sites": [["Ag", "4i", 0.049, 0, 0.3456], ["Ag", "4i", 0.1569, 0, 0.0358], ["Au", "4i", 0.2633, 0, 0.7231], ["Zn", "4i", 0.3557, 0, 0.4319], ["Zn", "4i", 0.4527, 0, 0.143]], "relaxed_in": "r²SCAN", "starting_structure": "a calculated one from the Alexandria database"}, "ground_state": {"method": "r²SCAN", "program": "dft", "energy_above_hull_meV_per_atom": 30, "magnetic_order": "none"}, "notes_on_the_results": {"notes": ["The free electrons' plasma energy is 7.74 eV (8.2 at 49° from a, 8.1 along b and 6.8 at 31° from c). The plasmon is given for light polarised in the direction in which the crystal conducts best. That polarisation's ε₁ first rises through zero at 7.09 eV, but with an ε₂ of 2.6 that is too damped to count as a plasmon. With such a loss a zero counts only if its width is under a fifth of its energy, and this one's width is 5.47 eV. That polarisation has no plasmon up to 22 eV.", "Up to 8 eV, the mean ε₂ of the transitions between bands has a local peak of 8.4 at 3.0 eV. For light polarised in the direction in which the crystal conducts best, the ε₂ of the transitions between bands is already over 1 at 0.3 eV, the lowest energy that is looked at, so no onset is given.", "At 633 nm, by axis, ε is −19 + 6.2i along b, −17 + 5.8i at 34° from a and −15 + 11i at 16° from c. Depending on the polarisation, the reflectance runs from 76 to 87%, a contrast of 12 points by the unrounded values.", "The absorption of a small sphere of it in water has no strong, clear peak between 0.5 and 5 eV, but rises to 123 μm² per μm³ by 5 eV. The sphere's plasmon needs ε₁ near −3.5 and a small ε₂.", "From 7.09 eV to 7.40 eV, ε₁ is negative for one polarisation and positive for another. But to count as hyperbolic it has to be larger in size than ε₂ in both, and no such range is 0.05 eV wide. Within that stretch it comes nearest at 7.22 eV, where ε is −0.13 + 2.8i at 29° from c and 0.14 + 2.6i at 47° from a."]}, "run_times": {"this_property": ["r²SCAN single point with independent-particle optics (10 atoms, 400 k-points, 200-point k-mesh for the optics, 132 bands, k·p interpolation between the k-points): 48 s on 16 vCPUs (AMD EPYC)."]}}